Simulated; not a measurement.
{"formula": "Na4Li5(BO3)3", "space_group": "C2/c", "property": "band gap under pressure", "method": {"name": "r²SCAN, from cells of slightly less and more volume with the shape and atoms relaxed, at 0 K", "program": "dft", "known_error": "In our tests of r²SCAN on nine mostly stiff crystals without moments, the gap's dE/d ln V was on average 1.0 eV from the measured one and its dE/dP 7 meV per GPa, though a soft crystal's error per GPa can be many times that."}, "notes": ["The remaining notes are on the crystal's structure and ground state.", "The gap in r²SCAN is typically 20 to 30% too narrow, by our tests."], "values": {"gap_slope_with_pressure_meV_per_GPa": 87.6, "gap_slope_with_log_volume_eV": -5.99, "least_direct_gap_slope_with_log_volume_eV": -6.0, "hydrostatic_bulk_modulus_GPa": 68.4}, "structure": {"cell": {"a": 12.366, "b": 7.299, "c": 9.73, "beta": 107.64}, "sites": [["Na", "8f", 0.1213, 0.2423, 0.0154], ["Na", "8f", 0.2217, 0.4448, 0.285], ["Li", "4e", 0, 0.2783, 0.25], ["Li", "8f", 0.0455, 0.0312, 0.6397], ["Li", "8f", 0.0929, 0.3899, 0.5116], ["B", "4e", 0, 0.6049, 0.25], ["B", "8f", 0.1676, 0.0844, 0.404], ["O", "4e", 0, 0.7929, 0.25], ["O", "8f", 0.0275, 0.4943, 0.6448], ["O", "8f", 0.088, 0.1205, 0.4765], ["O", "8f", 0.1455, 0.1463, 0.2632], ["O", "8f", 0.2365, 0.4853, 0.0291]], "relaxed_in": "r²SCAN", "starting_structure": "a measured one from the Crystallography Open Database"}, "ground_state": {"method": "r²SCAN", "program": "dft", "energy_above_hull_meV_per_atom": 0, "band_gap_eV": 4.67, "magnetic_order": "none"}, "notes_on_the_results": {"notes": ["With 2% less and more volume (steps of 0.02 in ln V), and the shape and atoms relaxed, the pressure changes by +1.42 and −1.31 GPa, which is a bulk modulus of 68.4 GPa. Each 1% of volume changes a by 0.37%, b by 0.27% and c by 0.29%, and the angles too.", "The r²SCAN gap changes by +121 meV when squeezed and by −119 meV when stretched, so dE/d ln V is −5.99 eV and dE/dP is 87.6 meV per GPa.", "The least direct gap changes by +121 meV when squeezed and by −119 meV when stretched, so its dE/d ln V is −6.00 eV and its dE/dP is 87.8 meV per GPa."]}, "run_times": {"this_property": ["r²SCAN relaxation in a fixed cell, 7 runs (42 atoms, 100 k-points): from 21 s (2 steps) to 38 s (5 steps) on 16 vCPUs (AMD EPYC), summing to 3.5 min.", "r²SCAN single point with band energies, 3 runs (42 atoms, 24 k-points, bands at 35 k-points): 11 to 18 s each on 16 vCPUs (AMD EPYC), summing to 42 s.", "Together these used 67 vCPU-minutes."]}}